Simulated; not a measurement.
{"formula": "RuAsP", "space_group": "Pmn2_1", "property": "elastic stiffness", "method": {"name": "r²SCAN, from the stresses under strains of about 1% with the atoms relaxed, at 0 K", "program": "dft", "known_error": "In our tests of r²SCAN on semiconductors and insulators without moments, the bulk modulus was typically 6% from the measured one (167 crystals), and the shear modulus 4%, mostly too high (57)."}, "notes": ["The constants are the independent ones, in Voigt's notation, with x along a and y in the plane of a and b.", "The first three moduli are a polycrystal's, as Hill's means of Reuss's and Voigt's bounds, and they give the sound speeds and the Debye temperature. The hydrostatic bulk modulus is a single crystal's, in the limit of zero pressure. The minimum conductivity is Cahill's estimate of what vibrations alone would carry in the same solid fully disordered, at high temperature, and isn't the crystal's.", "An elastically stable crystal can still have unstable vibrations."], "values": {"bulk_modulus_GPa": 180, "shear_modulus_GPa": 134, "young_modulus_GPa": 321, "poisson_ratio": 0.2, "elastically_stable": true, "elastic_constants_GPa": {"C11": 295, "C12": 119, "C13": 42.3, "C22": 362, "C23": 109, "C33": 445, "C44": 160, "C55": 89.7, "C66": 167}, "density_g_per_cm3": 7.3, "hydrostatic_bulk_modulus_GPa": 177, "bulk_modulus_bounds_GPa": [177, 183], "shear_modulus_bounds_GPa": [128, 139], "universal_anisotropy_index": 0.45, "bulk_over_shear_modulus": 1.35, "young_moduli_along_x_y_z_GPa": [256, 295, 412], "linear_compressibilities_along_x_y_z_per_TPa": [2.58, 1.42, 1.65], "longitudinal_sound_speed_km_per_s": 7.0, "transverse_sound_speed_km_per_s": 4.28, "mean_sound_speed_km_per_s": 4.72, "debye_temperature_K": 562, "minimum_lattice_thermal_conductivity_W_per_m_K": 1.4}, "measured": ["Measured on RuPAs (loellingite, Pnnm): density 7.41 g/cm³ (298 K)."], "structure": {"cell": {"a": 2.947, "b": 5.284, "c": 6.049}, "sites": [["Ru", "2a", 0, 0.2332, 0], ["As", "2a", 0, 0.4119, 0.3769], ["P", "2a", 0, 0.0772, 0.6367]], "relaxed_in": "r²SCAN", "starting_structure": "a calculated one from the Open Quantum Materials Database"}, "ground_state": {"method": "r²SCAN", "program": "dft", "energy_above_hull_meV_per_atom": 6, "magnetic_order": "none"}, "notes_on_the_results": {"notes": ["The remaining notes are on the crystal's structure and ground state.", "At its size, the gap in r²SCAN is typically 20 to 40% too narrow, by our tests, and can be under half the real one."]}, "run_times": {"this_property": ["r²SCAN relaxation in a fixed cell for the elastic constants, 6 runs (6 atoms, 540 k-points, 5 steps): 20 to 26 s each on 16 vCPUs (AMD EPYC), summing to 2.2 min."]}}